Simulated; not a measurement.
{"formula": "VWO4", "space_group": "Pna2_1", "property": "Bader charges", "method": {"name": "r²SCAN+U (U = 1 eV on V and 3 eV on W), with Bader's analysis of the density", "program": "our DFT code", "known_error": "In our tests on over 100 crystals, our DFT code's and VASP's mean charges of an element differed by 0.01 e in the median, and by about 0.3 e at most, in perchlorates, where our DFT code's match a calculation with all the electrons."}, "notes": ["A Bader charge is not an oxidation state: in a salt it's usually smaller, and in an alloy it also counts how the atoms share the space.", "Our own script averages the atoms' charges, and gives any maximum of the density on a bond between two like atoms of a non-metal or metalloid to those atoms.", "The values leave out spin–orbit coupling.", "The remaining notes are on the crystal's structure and ground state.", "The gap in r²SCAN+U may be too narrow, but a U on Mo or W can also open a gap in a crystal that is really a metal.", "The magnetic orders were compared without spin–orbit coupling, which is strong on W, and can change which is lowest.", "r²SCAN+U can choose the wrong magnetic order, or give one to a crystal that really has none."], "values": {"mean_charges_e": {"V": 1.95, "W": 2.91, "O": -1.22}, "mean_basin_volumes_Å3": {"V": 7.7, "W": 9.7, "O": 11.6}}, "structure": {"cell": {"a": 4.9, "b": 11.558, "c": 4.509}, "sites": [["V", "4a", 0.2492, 0.1865, 0], ["W", "4a", 0.2469, 0.9278, 0.0039], ["O", "4a", 0.072, 0.0585, 0.7689], ["O", "4a", 0.077, 0.3131, 0.759], ["O", "4a", 0.0796, 0.5571, 0.7312], ["O", "4a", 0.0883, 0.8173, 0.7508]], "relaxed_in": "r²SCAN+U (U = 1 eV on V and 3 eV on W)", "starting_structure": "a calculated one from the Materials Project"}, "ground_state": {"method": "r²SCAN+U", "program": "our DFT code", "energy_above_hull_meV_per_atom": 48, "magnetic_order": "ferromagnetic"}, "notes_on_the_results": {"notes": ["The remaining notes are on the crystal's structure and ground state.", "The crystal's structure is within 0.1 Å of space group Pbcn.", "The crystal's relaxation began in space group P1 with 24 atoms in the primitive cell, and ended within 0.03 Å of the higher symmetry of space group Pna2_1.", "The crystal lies 48 meV per atom above another structure of this formula, one built by analogy with a form of CrWO₄, in space group Cmmm."]}, "run_times": {"this_property": ["Our DFT code, r²SCAN+U single point with Bader charges (24 atoms, 144 k-points, spin-polarised): 73 s on 16 vCPUs (AMD EPYC)."]}}